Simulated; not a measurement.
{"formula": "CsSrTaS4", "space_group": "P2_1/m", "property": "phonon spectrum", "method": {"name": "harmonic phonons by finite displacements in r²SCAN+rVV10", "program": "Our DFT code for the forces and phonopy 4.13 for the interpolation, with our own scripts for the force constants and sums", "known_error": "In our tests of r²SCAN, 11 of 136 crystals with a measured structure had an imaginary mode, and in 7 crystals whose lowest mode was at 20i to 73i cm⁻¹, VASP's lay within 9 cm⁻¹ of it."}, "notes": ["The force constants are from frozen waves at 8 distinct wavevectors, on a superlattice that is at least 13 Å across.", "The LO–TO splitting is from Born charges and ε∞ found by perturbation theory in our DFT code with r²SCAN.", "The optical frequencies at Γ are without the shift of the longitudinal modes.", "The zone's boundary is listed only where a wave doubles the cell.", "The dispersion's lines are in the reciprocal axes of the conventional cell, and run from Γ up to the wave that doubles the primitive cell. A point with * is interpolated, which is least sure for the lowest branches, and can make a real mode imaginary. At ζ = 0 the longitudinal modes have their shift for that direction.", "A negative frequency is an imaginary one.", "Wavevectors q are in the reciprocal axes of the conventional cell.", "The values leave out spin–orbit coupling.", "The remaining notes are on the crystal's structure and ground state.", "The gap in r²SCAN+rVV10 is typically 20 to 30% too narrow, by our tests."], "caution": "Some of these results are doubtful; see the notes after them.", "structure": {"cell": {"a": 6.946, "b": 6.957, "c": 9.456, "beta": 108.3}, "sites": [["Cs", "2e", 0.2199, 0.25, 0.4344], ["Sr", "2e", 0.2697, 0.25, 0.9524], ["Ta", "2e", 0.7094, 0.25, 0.823], ["S", "2e", 0.9052, 0.25, 0.0643], ["S", "2e", 0.9062, 0.25, 0.6713], ["S", "4f", 0.5038, 0.006, 0.2172]], "relaxed_in": "r²SCAN+rVV10", "starting_structure": "a calculated one from the Alexandria database"}, "values": {"has_imaginary_modes": true, "most_imaginary_frequency_cm-1": -40, "most_imaginary_at": "q = (0, 0, 1/2)", "highest_frequency_cm-1": 461, "optical_frequencies_at_gamma_cm-1": [-39, 41, 41, 47, 48, 56, 56, 63, 68, 81, 82, 86, 101, 111, 117, 121, 124, 128, 139, 140, 143, 154, 164, 171, 183, 185, 190, 193, 197, 218, 224, 417, 419, 428, 429, 435, 442, 450, 452], "highest_longitudinal_frequency_at_gamma_cm-1": 461, "frequencies_at_zone_boundary_cm-1": {"q = (0, 0, 1/2)": [-40, 21, 25, 35, 35, 43, 45, 47, 57, 60, 67, 68, 69, 85, 86, 101, 111, 120, 121, 124, 127, 139, 140, 143, 153, 165, 172, 183, 186, 191, 197, 197, 219, 224, 417, 419, 427, 433, 435, 447, 450, 460], "q = (1/2, 0, 0)": [-39, -23, 41, 42, 42, 44, 45, 48, 64, 64, 67, 70, 75, 87, 92, 96, 99, 109, 116, 121, 126, 134, 143, 155, 157, 161, 177, 181, 182, 190, 199, 209, 218, 226, 417, 419, 431, 433, 443, 447, 451, 453], "q = (1/2, 0, 1/2)": [-37, -20, 21, 22, 35, 39, 52, 62, 65, 65, 67, 73, 78, 86, 92, 94, 98, 109, 116, 122, 126, 134, 144, 155, 156, 161, 177, 181, 186, 192, 199, 207, 219, 225, 417, 419, 428, 433, 443, 446, 449, 455], "q = (0, 1/2, 0)": [23, 23, 38, 38, 47, 47, 51, 51, 60, 60, 71, 71, 78, 78, 96, 96, 111, 111, 130, 130, 138, 138, 140, 140, 164, 164, 185, 185, 190, 190, 195, 195, 209, 209, 421, 421, 431, 431, 443, 443, 448, 448], "q = (0, 1/2, 1/2)": [31, 31, 41, 41, 44, 44, 52, 52, 64, 64, 70, 70, 74, 74, 97, 97, 110, 110, 130, 130, 137, 137, 140, 140, 164, 164, 185, 185, 191, 191, 194, 194, 208, 208, 421, 421, 429, 429, 443, 443, 450, 450], "q = (1/2, 1/2, 1/2)": [33, 33, 44, 44, 50, 50, 57, 57, 62, 62, 72, 72, 81, 81, 86, 86, 108, 108, 120, 120, 135, 135, 151, 151, 165, 165, 179, 179, 191, 191, 202, 202, 207, 207, 428, 428, 431, 431, 439, 439, 447, 447], "q = (1/2, 1/2, 0)": [36, 36, 44, 44, 48, 48, 59, 59, 66, 66, 70, 70, 78, 78, 87, 87, 108, 108, 120, 120, 135, 135, 151, 151, 166, 166, 177, 177, 192, 192, 202, 202, 206, 206, 430, 430, 431, 431, 438, 438, 448, 448]}, "dispersion_cm-1": {"(ζ, 0, 0)": {"ζ = 0": [-39, 0, 0, 0, 41, 41, 48, 50, 56, 56, 63, 68, 82, 82, 86, 101, 111, 117, 121, 123, 129, 139, 143, 150, 154, 164, 171, 183, 187, 190, 197, 204, 218, 230, 417, 419, 429, 432, 435, 450, 451, 458], "ζ = 1/4*": [-39, -15, 25, 32, 40, 43, 45, 54, 59, 61, 67, 67, 78, 81, 87, 100, 110, 113, 114, 126, 130, 131, 143, 154, 155, 162, 174, 182, 184, 190, 197, 207, 218, 228, 417, 419, 430, 432, 438, 450, 451, 456], "ζ = 1/2": [-39, -23, 41, 42, 42, 44, 45, 48, 64, 64, 67, 70, 75, 87, 92, 96, 99, 109, 116, 121, 126, 134, 143, 155, 157, 161, 177, 181, 182, 190, 199, 209, 218, 226, 417, 419, 431, 433, 443, 447, 451, 453]}, "(0, ζ, 0)": {"ζ = 0": [0, 0, 0, 16, 41, 41, 47, 48, 56, 60, 63, 68, 81, 82, 86, 103, 111, 117, 123, 123, 128, 139, 140, 143, 162, 164, 177, 183, 185, 190, 193, 197, 218, 224, 419, 428, 429, 435, 439, 442, 450, 452], "ζ = 5/24*": [-9, 16, 26, 36, 43, 45, 47, 54, 55, 59, 62, 69, 81, 81, 84, 106, 110, 114, 125, 127, 133, 137, 140, 141, 162, 164, 181, 184, 186, 191, 193, 196, 215, 220, 419, 426, 429, 434, 440, 442, 449, 450], "ζ = 1/4*": [-8, 19, 30, 37, 46, 46, 47, 54, 58, 58, 64, 69, 80, 81, 84, 107, 109, 113, 126, 128, 135, 136, 139, 141, 163, 164, 183, 184, 186, 191, 193, 195, 213, 219, 419, 425, 429, 434, 441, 443, 449, 450], "ζ = 1/2": [23, 23, 38, 38, 47, 47, 51, 51, 60, 60, 71, 71, 78, 78, 96, 96, 111, 111, 130, 130, 138, 138, 140, 140, 164, 164, 185, 185, 190, 190, 195, 195, 209, 209, 421, 421, 431, 431, 443, 443, 448, 448]}, "(0, 0, ζ)": {"ζ = 0": [-39, 0, 0, 0, 41, 41, 47, 48, 56, 56, 63, 68, 82, 86, 91, 101, 111, 120, 121, 123, 128, 139, 140, 143, 154, 164, 171, 183, 186, 190, 197, 197, 218, 226, 417, 419, 429, 431, 435, 447, 450, 460], "ζ = 1/4*": [-40, 12, 15, 27, 41, 42, 43, 44, 57, 59, 65, 68, 77, 85, 89, 101, 111, 120, 121, 124, 128, 139, 141, 143, 154, 164, 171, 183, 186, 191, 197, 197, 218, 225, 417, 419, 428, 432, 435, 447, 450, 460], "ζ = 1/2": [-40, 21, 25, 35, 35, 43, 45, 47, 57, 60, 67, 68, 69, 85, 86, 101, 111, 120, 121, 124, 127, 139, 140, 143, 153, 165, 172, 183, 186, 191, 197, 197, 219, 224, 417, 419, 427, 433, 435, 447, 450, 460]}}, "density_of_states": {"bin_width_cm-1": 25, "percent_of_modes": [2, 12, 14, 8, 9, 9, 7, 12, 6, 0, 0, 0, 0, 0, 0, 0, 4, 13, 2], "percent_imaginary": 1.3}, "mean_frequency_cm-1": null, "zero_point_energy_meV_per_atom": null, "vibrational_entropy_J_per_K_mol_atoms": null, "isochoric_heat_capacity_J_per_K_mol_atoms": null}, "ground_state": {"method": "r²SCAN+rVV10", "program": "our DFT code", "energy_above_hull_meV_per_atom": 0, "magnetic_order": "none"}, "notes_on_the_results": {"notes": ["There are imaginary modes at 4 of the 8 wavevectors that were calculated. The lowest calculated mode is 40i cm⁻¹ at q = (0, 0, 1/2). It has 59% of its kinetic energy on S and 33% on Sr, and moves the atoms mostly along b. S moves furthest. So the crystal would distort at 0 K, unless zero-point motion prevents it. Heat can make such a structure stable, which harmonic phonons can't show.", "The sums over the modes don't count as values, since they need every mode to be real. With every imaginary mode, which is 1.3% of all, taken as a real one of the same size, the sums over the zone give a mean frequency of 174 cm⁻¹, a zero-point energy of 32.4 meV per atom, and at 298 K an entropy of 38.5 and a heat capacity of 22.9 J/(K·mol of atoms). The lowest gap in the spectrum runs from 230 to 417 cm⁻¹."]}, "run_times": {"this_property": ["Our DFT code, r²SCAN+rVV10 single point (14 atoms, 48 k-points): 32 s on 4 vCPUs (Intel Xeon).", "Our DFT code, r²SCAN+rVV10 single point, 109 runs: from 5 s (14 atoms, 48 k-points) to 58 s (28 atoms, 24 k-points) on 16 vCPUs, summing to 44 min.", "Our DFT code, r²SCAN DFPT permittivity and Born charges with their ground state (14 atoms, 36 k-points, further k-points of its own for the field's response): 70 s on 16 vCPUs (Intel Xeon).", "phonopy, phonon spectrum and thermal properties from given force constants (14 atoms): 3 s on 4 vCPUs (AMD EPYC).", "phonopy, phonon density of states from given force constants (14 atoms): 2 s on 4 vCPUs (AMD EPYC).", "phonopy, phonon dispersion from given force constants (14 atoms): 1 s on 4 vCPUs (AMD EPYC).", "Together these used 12 vCPU-hours."]}}